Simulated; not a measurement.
{"formula": "PtHg2", "space_group": "P4/mmm", "property": "sound speeds, the Debye temperature, and rough estimates of the thermal conductivity", "method": {"name": "Christoffel's equation for sound, starting from the crystal as relaxed in vdW-DF-cx", "program": "VASP 6.6.1", "run_in": "vdW-DF-cx", "by_quantity": ["Debye temperature, longitudinal speed of sound, transverse speed of sound: vdW-DF-cx, from the elastic constants"], "in_general": "The elastic constants, from strained cells in the ground state's own method, give the speeds and the Debye temperature. Cahill's model gives the conductivity of a glass, and Slack's formula a rough one for the crystal, with no scattering calculated and the anharmonicity guessed from Poisson's ratio. In our test on 51 measured crystals, with r²SCAN's elastic constants, Slack's was typically off by a factor of 2.6, either way. The ground state's own program gives the stresses. Our own scripts fit the elastic constants to them, and apply the published formulas."}, "values": {"longitudinal_sound_speed_of_a_polycrystal_in_km/s": 3.11, "shear_sound_speed_of_a_polycrystal_in_km/s": 1.42, "Debye_mean_of_the_sound_speeds_in_km/s": 1.56, "highest_sound_speed_in_any_direction_in_km/s": 3.76, "lowest_sound_speed_in_any_direction_in_km/s": 0.76, "acoustic_impedance_of_a_polycrystal_in_MRayl": 46.6, "Debye_temperature_from_the_elastic_constants_in_K": 166, "least_lattice_thermal_conductivity_at_300_K_by_Cahill's_model_in_W/(m_K)": 0.41, "lattice_thermal_conductivity_at_300_K_by_Slack's_formula_in_W/(m_K)": null}, "structure": {"cell": {"a": 4.733, "c": 2.944}, "sites": [["Pt", "1a", 0, 0, 0], ["Hg", "2e", 0, 0.5, 0.5]], "relaxed_in": "vdW-DF-cx", "starting_structure": "a measured one from the Crystallography Open Database"}, "notes_on_the_results": {"notes": ["Sound, from the elastic constants by VASP's vdW-DF-cx: in a polycrystal 3.11 km/s lengthwise and 1.42 in shear, from a bulk modulus of 105 GPa, a shear modulus of 30.1 GPa and a density of 15.02 g/cm³. Its acoustic impedance is 46.6 MRayl.", "The three waves' speeds in km/s are 3.30, 1.50 and 0.76 along a; 3.76, 1.50 and 1.50 along c. Over all directions they range from 0.76 to 3.76.", "Debye temperature: 166 K, from a mean speed of 1.56 km/s, which is over the single crystal's directions and weights the slowest waves most.", "Cahill's model gives 0.41 W/(m K) at 300 K for the conductivity that its lattice would have as a glass, which is roughly the least that it could have.", "In vdW-DF-cx it is a metal, whose electrons carry and scatter heat, so Slack's estimate is left out."]}, "run_times": {"this_calculation": ["The learned potential PET-OMat, finite-difference Hessian to precondition DFT's relaxation, 4 runs (3 atoms): 1 s each on 4 vCPUs (Intel Xeon), summing to 4 s.", "VASP, vdW-DF-cx relaxation in a fixed cell for the elastic constants, 4 runs (3 atoms, 6,400 k-points, 1 step): 3.7 to 13 min each on 16 vCPUs, summing to 31 min.", "Together these used 8.2 vCPU-hours."]}}